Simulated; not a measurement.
{"formula": "InPTe4", "space_group": "P-42c", "property": "relaxed structure and formation energy", "method": {"name": "r²SCAN+rVV10", "program": "dft", "known_error": "On crystals of molecules or chains in our tests, it missed measured formation enthalpies by 0.07 eV per atom and volumes by 3% on average. Its competing phases and elements may have used one too. Put on one zero, their energies agreed within 0.13 meV per atom in nine of ten, but about one magnetic run in fifty ended in another state."}, "notes": ["The values with spin–orbit coupling rest on a further run, with no atom moved. All the others leave it out.", "The hull is built from a list of measured and predicted phases of these elements, in the same method. Most of those were relaxed by a learned potential and then loosely by DFT, which in a few left the potential's cell as it was.", "The formation energy is relative to fcc In, black P (measured enthalpies usually start from red P or else from white P, which lies higher) and trigonal Te.", "Without spin–orbit coupling, a narrow gap in r²SCAN+rVV10 of a compound of Sb, Te, Hg or Tl can be too wide as well as too narrow."], "caution": "Some of these results are doubtful; see the notes after them.", "values": {"formation_energy_eV_per_atom": -0.048, "energy_above_hull_meV_per_atom": 132, "cohesive_energy_eV_per_atom": 2.75, "band_gap_eV": 0.6, "gap_is_direct": false, "least_direct_gap_eV": 0.63, "density_g_per_cm3": 4.9, "volume_Å3_per_atom": 37.09, "magnetic_order": "none", "formation_energy_with_spin_orbit_eV_per_atom": -0.048, "band_gap_with_spin_orbit_eV": 0.56, "least_direct_gap_with_spin_orbit_eV": 0.6, "dimensions_of_bonding": 1, "is_polar": false, "nearest_neighbours_Å": {"P–Te": 2.52, "In–Te": 2.78}, "neighbours": {"In": "4 Te at 2.78 Å [InTe₄ tetrahedron, angles 91 to 123°]", "P": "4 Te at 2.52 Å", "Te": "1 P at 2.52 Å and 1 In at 2.78 Å (P–Te–In 82°)"}, "lowest_mixture_of_other_formulas": [{"formula": "In2Te5", "space_group": "I4/m", "share_of_atoms": 0.583, "formation_energy_eV_per_atom": -0.309, "structure_is_by_analogy": true}, {"formula": "Te", "share_of_atoms": 0.25}, {"formula": "P", "share_of_atoms": 0.167}], "energy_above_that_mixture_meV_per_atom": 132}, "structure": {"cell": {"a": 6.97, "c": 9.162}, "sites": [["In", "2a", 0, 0, 0.25], ["P", "2b", 0.5, 0, 0.25], ["Te", "8n", 0.1906, 0.2786, 0.5885]], "relaxed_in": "r²SCAN+rVV10", "before_relaxation": {"source": "a guess, made by putting other elements into a structure that a learned potential had relaxed, and scaling its cell", "space_group": "P-42c", "cell": {"a": 6.758, "c": 10.079}, "sites": [["In", "2a", 0, 0, 0.25], ["P", "2b", 0.5, 0, 0.25], ["Te", "8n", 0.1884, 0.2716, 0.6092]]}}, "notes_on_the_results": {"notes": ["DFT reaches this structure both by itself and after a learned potential has taken the relaxation's first steps. No distortion of lower symmetry was looked for, except any that an order of spins or orbitals brings, so the crystal may be unstable against one.", "With a gap as narrow as this crystal's, r²SCAN+rVV10 can put the wrong valley lowest, as it does in Ge.", "The strongest bonds, judged by their lengths, form chains, and the shortest contact between those is Te–Te at 3.70 Å.", "Another structure of this formula, one built by analogy with a form of InPS₄, in space group I-4, lies 15 meV per atom below the crystal. That structure has a formation energy of −0.064 eV per atom and 34.2 Å³ per atom, and is listed with 6 atoms in its primitive cell. On its own mesh of k-points, that structure's gap is 0.3 eV in r²SCAN+rVV10 (a full calculation, which looks between those k-points, may find it up to 1 eV narrower, or closed).", "No moments survive from a start with parallel spins.", "The band gap is indirect, from a point near k = (0.19, 0, 0) to Γ. At their nearest, the two edges' k-points lie 0.17 Å⁻¹ apart. The least direct gap lies at Γ. Here k is in the reciprocal axes of the conventional cell."]}, "run_times": {"relaxation_and_ground_state": ["The learned potential PET-MAD, first guess at the structure, which DFT may not use (12 atoms): 14 s on 4 vCPUs (AMD EPYC).", "r²SCAN+rVV10 single point, 3 runs (12 atoms, 36 k-points): from 19 s to 34 s (spin-polarised) on 4 vCPUs (AMD EPYC), summing to 82 s.", "r²SCAN+rVV10 relaxation, 3 runs (12 atoms): from 9 s (36 k-points, 3 steps) to 15 s (36 k-points, 7 steps) on 16 vCPUs (AMD EPYC), summing to 37 s.", "r²SCAN+rVV10 relaxation (12 atoms, 18 k-points, 6 steps): 31 s on 4 vCPUs (AMD EPYC).", "r²SCAN+rVV10 single point with band energies (12 atoms, 64 k-points, bands at 39 k-points): 16 s on 16 vCPUs (AMD EPYC).", "r²SCAN+rVV10 single point with band energies (12 atoms, 64 k-points, bands at 11 k-points): 34 s on 4 vCPUs (AMD EPYC).", "r²SCAN+rVV10+SOC single point with band energies (12 atoms, 36 k-points, bands at 11 k-points): 31 s on 16 vCPUs (AMD EPYC).", "Together these used 33 vCPU-minutes."]}}